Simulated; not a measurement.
{"material": "amorphous Al₀.₈Ga₀.₂O₁.₅ on GaN", "family": "amorphous insulators on GaN and silicon carbide", "design": {"channel": "GaN", "host": "Al", "guest": "Ga", "share": 0.2, "nitrogen": 0}, "what": "one periodic stack of amorphous Al₀.₈Ga₀.₂O₁.₅ and GaN(0001), with two interfaces", "formula": "Al40Ga130H18N120O84", "method": "Quenched from the melt with the learned potential PET-MAD, and partly relaxed in r²SCAN with the channel's inner planes held. The barriers use this stack's line-up, HSE06 edges for the channel, and dielectric-dependent PBE0 edges for the vibrating glass. The channel is two mirrored halves, whose backs are capped with hydrogen and face each other across a gap.", "check_against_measurements": {"summary": "Barriers for holes were compared with 18 photoemission values from three groups, mostly of simple oxides on GaN. A change of insulator within one group's values was 0.63 eV off, against 1.03 eV for predicting no change, but among the metal oxides alone it was hardly better than predicting no change. Barriers for electrons failed the same check (1.6 eV off, no better than no change), and oxynitrides, the interface's own dipole and the other properties are unchecked.", "properties": {"barrier for holes": {"bar": "missed, with an error in a change of 0.63 eV, where 0.5 was allowed and predicting no change gives 1.03", "least_change_taken_as_resolved": "0.65 eV"}}, "failed": {"barrier for electrons": "an error in a change of 1.63 eV, against a bar of 0.50 and 1.60 for predicting no change"}}, "known_limit": "Against 12 measured cases on GaN and SiC, ten of this method's conduction edges were within about 0.8 eV, as often high as low. MgO's was about 3 eV too low, and that of an oxide of Al and Ti 1.5 eV too high. So a change in the barrier for electrons between insulators was no better than predicting none.", "caveats": ["By our own rule, a cell is partly crystallised if its cations' strongest Bragg peak is over half a perfect crystal's. Glassy ones have 0.15 to 0.4 of it, and some lie between.", "The hybrid's gaps of these glasses can miss those of real films by about 2 eV either way. Silica's is 9.9 eV against a measured 8.9 (Afanas'ev and Stesmans, 2000), and MgO's barriers on GaN are 2.3 eV for holes and 0.1 for electrons, against a measured 1.2 and 2.8 (Supardan and colleagues, 2019)."], "against_photoemission": "This very pair wasn't compared. In the check's Al₂O₃ on GaN, the insulator's conduction edge over the channel's valence edge is 0.13 eV above the median of 3 series of measurements (whose values span 0.8 eV), and the barrier for holes is within 0.1 eV of the median of 2 series of measurements (whose values span 0.8 eV). This design may miss by another amount.", "quench_ps": 13.8, "partly_crystallised": false, "strongest_bragg_peak_of_the_cations": 0.267, "barriers_ev": {"electrons": 2.263, "holes": 1.186}, "r2scan_gap_at_one_k_point_ev": 1.583, "largest_force_left_ev_angstrom": 0.149, "structure_from_learned_potential": {"lattice_angstrom": [[9.567, 5.524, 0.0], [-9.567, 5.524, 0.0], [0.0, 0.0, 45.65]], "sites_fractional": [["Ga", 0.0017, 0.5069, 0.6143], ["Ga", 0.1715, 0.8413, 0.6124], ["Ga", 0.0054, 0.0106, 0.6141], ["Ga", 0.1724, 0.3406, 0.6141], ["Ga", 0.3338, 0.6687, 0.6132], ["Ga", 0.3331, 0.1724, 0.6157], ["Ga", 0.5025, 0.5093, 0.6152], ["Ga", 0.6746, 0.842, 0.6159], ["Ga", 0.5006, 0.0095, 0.6124], ["Ga", 0.6718, 0.3343, 0.6154], ["Ga", 0.8324, 0.6664, 0.6157], ["Ga", 0.837, 0.1698, 0.615], ["N", 0.1679, 0.6722, 0.5997], ["N", 0.3335, 0.008, 0.5991], ["N", 0.1725, 0.1748, 0.5994], ["N", 0.3378, 0.5059, 0.5993], ["N", 0.5028, 0.8395, 0.6023], ["N", 0.5041, 0.3388, 0.6033], ["N", 0.6707, 0.673, 0.6009], ["N", 0.8376, 0.0061, 0.5998], ["N", 0.6723, 0.1707, 0.5996], ["N", 0.8343, 0.5029, 0.6003], ["N", 0.9998, 0.8365, 0.6025], ["N", 0.003, 0.3394, 0.6019], ["Ga", 0.1666, 0.6669, 0.5572], ["Ga", 0.3333, 0.0015, 0.5569], ["Ga", 0.1678, 0.1677, 0.5574], ["Ga", 0.3341, 0.5003, 0.5572], ["Ga", 0.501, 0.8341, 0.5583], ["Ga", 0.5005, 0.334, 0.5588], ["Ga", 0.6673, 0.6676, 0.5582], ["Ga", 0.8336, 0.0007, 0.5577], ["Ga", 0.6682, 0.1677, 0.5574], ["Ga", 0.8333, 0.5003, 0.5578], ["Ga", 0.9991, 0.8334, 0.5583], ["Ga", 0.0003, 0.3338, 0.5582], ["N", 0.0, 0.5, 0.5437], ["N", 0.1667, 0.8333, 0.5437], ["N", 0.0, 0.0, 0.5437], ["N", 0.1667, 0.3333, 0.5437], ["N", 0.3333, 0.6667, 0.5437], ["N", 0.3333, 0.1667, 0.5437], ["N", 0.5, 0.5, 0.5437], ["N", 0.6667, 0.8333, 0.5437], ["N", 0.5, 0.0, 0.5437], ["N", 0.6667, 0.3333, 0.5437], ["N", 0.8333, 0.6667, 0.5437], ["N", 0.8333, 0.1667, 0.5437], ["Ga", 0.0, 0.5, 0.5008], ["Ga", 0.1667, 0.8333, 0.5008], ["Ga", 0.0, 0.0, 0.5008], ["Ga", 0.1667, 0.3333, 0.5008], ["Ga", 0.3333, 0.6667, 0.5008], ["Ga", 0.3333, 0.1667, 0.5008], ["Ga", 0.5, 0.5, 0.5008], ["Ga", 0.6667, 0.8333, 0.5008], ["Ga", 0.5, 0.0, 0.5008], ["Ga", 0.6667, 0.3333, 0.5008], ["Ga", 0.8333, 0.6667, 0.5008], ["Ga", 0.8333, 0.1667, 0.5008], ["N", 0.1667, 0.6667, 0.4868], ["N", 0.3333, 1.0, 0.4868], ["N", 0.1667, 0.1667, 0.4868], ["N", 0.3333, 0.5, 0.4868], ["N", 0.5, 0.8333, 0.4868], ["N", 0.5, 0.3333, 0.4868], ["N", 0.6667, 0.6667, 0.4868], ["N", 0.8333, 1.0, 0.4868], ["N", 0.6667, 0.1667, 0.4868], ["N", 0.8333, 0.5, 0.4868], ["N", 0.0, 0.8333, 0.4868], ["N", 1.0, 0.3333, 0.4868], ["Ga", 0.1667, 0.6667, 0.4439], ["Ga", 0.3333, 1.0, 0.4439], ["Ga", 0.1667, 0.1667, 0.4439], ["Ga", 0.3333, 0.5, 0.4439], ["Ga", 0.5, 0.8333, 0.4439], ["Ga", 0.5, 0.3333, 0.4439], ["Ga", 0.6667, 0.6667, 0.4439], ["Ga", 0.8333, 1.0, 0.4439], ["Ga", 0.6667, 0.1667, 0.4439], ["Ga", 0.8333, 0.5, 0.4439], ["Ga", 0.0, 0.8333, 0.4439], ["Ga", 1.0, 0.3333, 0.4439], ["N", 0.0, 0.5, 0.4299], ["N", 0.1667, 0.8333, 0.4299], ["N", 0.0, 0.0, 0.4299], ["N", 0.1667, 0.3333, 0.4299], ["N", 0.3333, 0.6667, 0.4299], ["N", 0.3333, 0.1667, 0.4299], ["N", 0.5, 0.5, 0.4299], ["N", 0.6667, 0.8333, 0.4299], ["N", 0.5, 0.0, 0.4299], ["N", 0.6667, 0.3333, 0.4299], ["N", 0.8333, 0.6667, 0.4299], ["N", 0.8333, 0.1667, 0.4299], ["Ga", 0.0, 0.5, 0.3871], ["Ga", 0.1667, 0.8333, 0.3871], ["Ga", 0.0, 0.0, 0.3871], ["Ga", 0.1667, 0.3333, 0.3871], ["Ga", 0.3333, 0.6667, 0.3871], ["Ga", 0.3333, 0.1667, 0.3871], ["Ga", 0.5, 0.5, 0.3871], ["Ga", 0.6667, 0.8333, 0.3871], ["Ga", 0.5, 0.0, 0.3871], ["Ga", 0.6667, 0.3333, 0.3871], ["Ga", 0.8333, 0.6667, 0.3871], ["Ga", 0.8333, 0.1667, 0.3871], ["N", 0.1667, 0.6667, 0.373], ["N", 0.3333, 1.0, 0.373], ["N", 0.1667, 0.1667, 0.373], ["N", 0.3333, 0.5, 0.373], ["N", 0.5, 0.8333, 0.373], ["N", 0.5, 0.3333, 0.373], ["N", 0.6667, 0.6667, 0.373], ["N", 0.8333, 1.0, 0.373], ["N", 0.6667, 0.1667, 0.373], ["N", 0.8333, 0.5, 0.373], ["N", 0.0, 0.8333, 0.373], ["N", 1.0, 0.3333, 0.373], ["H", 0.3333, 1.0, 0.3507], ["H", 0.1667, 0.1667, 0.3507], ["H", 0.3333, 0.5, 0.3507], ["H", 0.5, 0.8333, 0.3507], ["H", 0.6667, 0.6667, 0.3507], ["H", 0.6667, 0.1667, 0.3507], ["H", 0.8333, 0.5, 0.3507], ["H", 0.0, 0.8333, 0.3507], ["H", 1.0, 0.3333, 0.3507], ["Ga", 0.0061, 0.502, 0.0009], ["Ga", 0.1676, 0.8336, 0.9998], ["Ga", 0.9994, 0.9958, 0.004], ["Ga", 0.1658, 0.3262, 0.0009], ["Ga", 0.3351, 0.6726, 0.0012], ["Ga", 0.3364, 0.1641, 0.9979], ["Ga", 0.4922, 0.4934, 0.9979], ["Ga", 0.6643, 0.825, 0.9985], ["Ga", 0.5024, 0.9971, 0.0008], ["Ga", 0.6704, 0.3344, 0.0014], ["Ga", 0.8352, 0.6644, 0.002], ["Ga", 0.8337, 0.1641, 0.0027], ["N", 0.1669, 0.6686, 0.0149], ["N", 0.3362, 0.9973, 0.0137], ["N", 0.1699, 0.1631, 0.0149], ["N", 0.3282, 0.5002, 0.0137], ["N", 0.505, 0.8331, 0.0148], ["N", 0.5016, 0.3314, 0.0133], ["N", 0.6639, 0.6594, 0.0129], ["N", 0.8285, 0.9942, 0.0147], ["N", 0.6673, 0.1661, 0.0146], ["N", 0.8372, 0.4988, 0.0148], ["N", 0.0006, 0.83, 0.0156], ["N", 0.0015, 0.3325, 0.014], ["Ga", 0.1669, 0.6674, 0.0573], ["Ga", 0.3336, 0.9999, 0.0565], ["Ga", 0.1682, 0.1667, 0.0573], ["Ga", 0.333, 0.5004, 0.0566], ["Ga", 0.5011, 0.8335, 0.0571], ["Ga", 0.4997, 0.333, 0.0563], ["Ga", 0.6656, 0.6655, 0.0563], ["Ga", 0.8316, 0.9983, 0.0574], ["Ga", 0.6662, 0.1665, 0.0574], ["Ga", 0.834, 0.4998, 0.0574], ["Ga", 0.0006, 0.8325, 0.0578], ["Ga", 0.0009, 0.3339, 0.0572], ["N", 0.0, 0.5, 0.0709], ["N", 0.1667, 0.8333, 0.0709], ["N", 0.0, 0.0, 0.0709], ["N", 0.1667, 0.3333, 0.0709], ["N", 0.3333, 0.6667, 0.0709], ["N", 0.3333, 0.1667, 0.0709], ["N", 0.5, 0.5, 0.0709], ["N", 0.6667, 0.8333, 0.0709], ["N", 0.5, 0.0, 0.0709], ["N", 0.6667, 0.3333, 0.0709], ["N", 0.8333, 0.6667, 0.0709], ["N", 0.8333, 0.1667, 0.0709], ["Ga", 0.0, 0.5, 0.1138], ["Ga", 0.1667, 0.8333, 0.1138], ["Ga", 0.0, 0.0, 0.1138], ["Ga", 0.1667, 0.3333, 0.1138], ["Ga", 0.3333, 0.6667, 0.1138], ["Ga", 0.3333, 0.1667, 0.1138], ["Ga", 0.5, 0.5, 0.1138], ["Ga", 0.6667, 0.8333, 0.1138], ["Ga", 0.5, 0.0, 0.1138], ["Ga", 0.6667, 0.3333, 0.1138], ["Ga", 0.8333, 0.6667, 0.1138], ["Ga", 0.8333, 0.1667, 0.1138], ["N", 0.1667, 0.6667, 0.1278], ["N", 0.3333, 1.0, 0.1278], ["N", 0.1667, 0.1667, 0.1278], ["N", 0.3333, 0.5, 0.1278], ["N", 0.5, 0.8333, 0.1278], ["N", 0.5, 0.3333, 0.1278], ["N", 0.6667, 0.6667, 0.1278], ["N", 0.8333, 1.0, 0.1278], ["N", 0.6667, 0.1667, 0.1278], ["N", 0.8333, 0.5, 0.1278], ["N", 0.0, 0.8333, 0.1278], ["N", 1.0, 0.3333, 0.1278], ["Ga", 0.1667, 0.6667, 0.1707], ["Ga", 0.3333, 1.0, 0.1707], ["Ga", 0.1667, 0.1667, 0.1707], ["Ga", 0.3333, 0.5, 0.1707], ["Ga", 0.5, 0.8333, 0.1707], ["Ga", 0.5, 0.3333, 0.1707], ["Ga", 0.6667, 0.6667, 0.1707], ["Ga", 0.8333, 1.0, 0.1707], ["Ga", 0.6667, 0.1667, 0.1707], ["Ga", 0.8333, 0.5, 0.1707], ["Ga", 0.0, 0.8333, 0.1707], ["Ga", 1.0, 0.3333, 0.1707], ["N", 0.0, 0.5, 0.1847], ["N", 0.1667, 0.8333, 0.1847], ["N", 0.0, 0.0, 0.1847], ["N", 0.1667, 0.3333, 0.1847], ["N", 0.3333, 0.6667, 0.1847], ["N", 0.3333, 0.1667, 0.1847], ["N", 0.5, 0.5, 0.1847], ["N", 0.6667, 0.8333, 0.1847], ["N", 0.5, 0.0, 0.1847], ["N", 0.6667, 0.3333, 0.1847], ["N", 0.8333, 0.6667, 0.1847], ["N", 0.8333, 0.1667, 0.1847], ["Ga", 0.0, 0.5, 0.2276], ["Ga", 0.1667, 0.8333, 0.2276], ["Ga", 0.0, 0.0, 0.2276], ["Ga", 0.1667, 0.3333, 0.2276], ["Ga", 0.3333, 0.6667, 0.2276], ["Ga", 0.3333, 0.1667, 0.2276], ["Ga", 0.5, 0.5, 0.2276], ["Ga", 0.6667, 0.8333, 0.2276], ["Ga", 0.5, 0.0, 0.2276], ["Ga", 0.6667, 0.3333, 0.2276], ["Ga", 0.8333, 0.6667, 0.2276], ["Ga", 0.8333, 0.1667, 0.2276], ["N", 0.1667, 0.6667, 0.2416], ["N", 0.3333, 1.0, 0.2416], ["N", 0.1667, 0.1667, 0.2416], ["N", 0.3333, 0.5, 0.2416], ["N", 0.5, 0.8333, 0.2416], ["N", 0.5, 0.3333, 0.2416], ["N", 0.6667, 0.6667, 0.2416], ["N", 0.8333, 1.0, 0.2416], ["N", 0.6667, 0.1667, 0.2416], ["N", 0.8333, 0.5, 0.2416], ["N", 0.0, 0.8333, 0.2416], ["N", 1.0, 0.3333, 0.2416], ["H", 0.3333, 1.0, 0.2639], ["H", 0.1667, 0.1667, 0.2639], ["H", 0.3333, 0.5, 0.2639], ["H", 0.5, 0.8333, 0.2639], ["H", 0.6667, 0.6667, 0.2639], ["H", 0.6667, 0.1667, 0.2639], ["H", 0.8333, 0.5, 0.2639], ["H", 0.0, 0.8333, 0.2639], ["H", 1.0, 0.3333, 0.2639], ["O", 0.6382, 0.4625, 0.6998], ["Al", 0.3843, 0.7056, 0.8308], ["Al", 0.2883, 0.2904, 0.7713], ["O", 0.9734, 0.3619, 0.8082], ["O", 0.5506, 0.6091, 0.9045], ["O", 0.7316, 0.3652, 0.7644], ["O", 0.7764, 0.9901, 0.7073], ["O", 0.2356, 0.5056, 0.9282], ["O", 0.2891, 0.6337, 0.6526], ["O", 0.365, 0.8231, 0.8557], ["O", 0.6, 0.987, 0.7492], ["O", 0.5409, 0.2948, 0.9063], ["O", 0.6642, 0.9125, 0.9119], ["O", 0.8274, 0.1487, 0.8607], ["O", 0.1533, 0.6994, 0.9071], ["O", 0.0168, 0.6952, 0.8507], ["Al", 0.4838, 0.4049, 0.7206], ["O", 0.8522, 0.8082, 0.9153], ["O", 0.9392, 0.0916, 0.9074], ["Al", 0.1848, 0.8622, 0.7227], ["Ga", 0.9716, 0.124, 0.9464], ["O", 0.2981, 0.1455, 0.6573], ["O", 0.8806, 0.7746, 0.8074], ["Al", 0.9572, 0.2906, 0.8437], ["O", 0.8367, 0.162, 0.9611], ["Al", 0.4163, 0.9782, 0.8284], ["Al", 0.7788, 0.3176, 0.7328], ["O", 0.343, 0.3575, 0.697], ["O", 0.322, 0.3745, 0.9022], ["O", 0.3549, 0.9892, 0.7076], ["O", 0.8172, 0.1539, 0.6561], ["Al", 0.5245, 0.511, 0.8179], ["O", 0.23, 0.898, 0.8195], ["Al", 0.1976, 0.2185, 0.6752], ["O", 0.1478, 0.7025, 0.7045], ["O", 0.2228, 0.6313, 0.81], ["Al", 0.8404, 0.895, 0.7892], ["Al", 0.8332, 0.4851, 0.6733], ["O", 0.5029, 0.6548, 0.8173], ["O", 0.726, 0.3413, 0.9614], ["Al", 0.6622, 0.1501, 0.6702], ["O", 0.2084, 0.3587, 0.6535], ["O", 0.109, 0.9673, 0.9176], ["O", 0.1607, 0.3295, 0.7645], ["Al", 0.3208, 0.824, 0.8912], ["O", 0.2139, 0.1138, 0.7582], ["Al", 0.1749, 0.6866, 0.6665], ["O", 0.6702, 0.8124, 0.7699], ["Al", 0.9788, 0.9594, 0.895], ["O", 0.5038, 0.5498, 0.655], ["Ga", 0.0432, 0.5581, 0.8253], ["O", 0.1465, 0.8515, 0.9596], ["Al", 0.075, 0.5264, 0.717], ["O", 0.7994, 0.6149, 0.6561], ["O", 0.4055, 0.748, 0.9105], ["O", 0.5601, 0.9596, 0.6849], ["O", 0.0237, 0.5327, 0.9597], ["Al", 0.1898, 0.6279, 0.9394], ["O", 0.1075, 0.0221, 0.8093], ["Al", 0.3353, 0.5164, 0.6747], ["O", 0.1361, 0.2697, 0.9607], ["O", 0.3539, 0.3672, 0.8064], ["Al", 0.3664, 0.5708, 0.898], ["O", 0.4748, 0.4288, 0.8535], ["Al", 0.523, 0.8382, 0.7748], ["Al", 0.9805, 0.8339, 0.9443], ["O", 0.5055, 0.1027, 0.8554], ["O", 0.9966, 0.6275, 0.7935], ["O", 0.4332, 0.452, 0.9611], ["Al", 0.0146, 0.0753, 0.8313], ["Ga", 0.9916, 0.5905, 0.8834], ["O", 0.361, 0.7144, 0.7572], ["Al", 0.6781, 0.7635, 0.9214], ["O", 0.2091, 0.8473, 0.7605], ["O", 0.3132, 0.5558, 0.8606], ["O", 0.2129, 0.5012, 0.7068], ["O", 0.006, 0.5527, 0.6548], ["Al", 0.0213, 0.3512, 0.7716], ["O", 0.074, 0.9166, 0.7119], ["Al", 0.0471, 0.8492, 0.8296], ["Ga", 0.2879, 0.3871, 0.8445], ["Al", 0.657, 0.5998, 0.6769], ["O", 0.812, 0.6629, 0.7532], ["O", 0.1018, 0.2514, 0.8451], ["O", 0.7003, 0.7348, 0.7021], ["Ga", 0.0636, 0.0495, 0.7324], ["O", 0.9131, 0.0031, 0.7568], ["Ga", 0.2472, 0.0093, 0.7862], ["Al", 0.5242, 0.0171, 0.7176], ["O", 0.7163, 0.8626, 0.6547], ["Al", 0.8297, 0.6102, 0.7873], ["O", 0.476, 0.8777, 0.8079], ["O", 0.337, 0.1445, 0.9589], ["Al", 0.6912, 0.1753, 0.9471], ["O", 0.4855, 0.5519, 0.7403], ["O", 0.3354, 0.7385, 0.9634], ["O", 0.2192, 0.8533, 0.653], ["Al", 0.5083, 0.8473, 0.9414], ["O", 0.4532, 0.6889, 0.6965], ["O", 0.4527, 0.3201, 0.7549], ["Al", 0.2636, 0.0033, 0.936], ["O", 0.0019, 0.9496, 0.8584], ["O", 0.6823, 0.157, 0.9094], ["O", 0.8743, 0.2367, 0.7476], ["Al", 0.792, 0.0512, 0.743], ["Al", 0.3657, 0.6066, 0.7292], ["O", 0.8544, 0.5223, 0.9092], ["O", 0.6496, 0.194, 0.7088], ["Al", 0.7706, 0.0734, 0.8935], ["Al", 0.5289, 0.1477, 0.8909], ["O", 0.0789, 0.5213, 0.7549], ["Ga", 0.896, 0.0569, 0.6761], ["O", 0.8612, 0.6618, 0.9614], ["O", 0.8607, 0.0244, 0.8132], ["O", 0.4996, 0.0851, 0.6494], ["Al", 0.8574, 0.5087, 0.9459], ["O", 0.4426, 0.121, 0.7964], ["O", 0.0598, 0.1604, 0.7022], ["O", 0.0318, 0.067, 0.6522], ["O", 0.6168, 0.7827, 0.9584], ["O", 0.5489, 0.0115, 0.9603], ["Al", 0.1817, 0.6831, 0.7757], ["Al", 0.6232, 0.8385, 0.6881], ["Ga", 0.5057, 0.4219, 0.8927], ["Ga", 0.677, 0.6894, 0.741], ["O", 0.9591, 0.9659, 0.9643], ["O", 0.3758, 0.9879, 0.9097], ["O", 0.8953, 0.4455, 0.7068], ["O", 0.7211, 0.3288, 0.6547], ["Al", 0.2865, 0.3822, 0.9394], ["Al", 0.3397, 0.0186, 0.669], ["O", 0.6561, 0.484, 0.8032], ["Ga", 0.567, 0.3003, 0.7826], ["O", 0.0011, 0.4551, 0.8604]]}, "structure_after_r2scan": {"lattice_angstrom": [[9.567, 5.524, 0.0], [-9.567, 5.524, 0.0], [0.0, 0.0, 45.65]], "sites_fractional": [["Ga", 0.9972, 0.5039, 0.6155], ["Ga", 0.1688, 0.8384, 0.6124], ["Ga", 0.0019, 0.0084, 0.615], ["Ga", 0.1708, 0.3385, 0.6143], ["Ga", 0.3305, 0.6663, 0.6134], ["Ga", 0.3311, 0.1695, 0.6155], ["Ga", 0.5003, 0.5065, 0.6147], ["Ga", 0.6688, 0.8339, 0.6156], ["Ga", 0.4983, 0.0072, 0.6125], ["Ga", 0.6703, 0.3328, 0.6156], ["Ga", 0.831, 0.6642, 0.6148], ["Ga", 0.8343, 0.1667, 0.6151], ["N", 0.1643, 0.669, 0.5998], ["N", 0.3313, 0.0055, 0.5991], ["N", 0.1697, 0.1721, 0.5997], ["N", 0.3352, 0.504, 0.5992], ["N", 0.4999, 0.8371, 0.6022], ["N", 0.5018, 0.3358, 0.603], ["N", 0.6683, 0.6686, 0.5999], ["N", 0.833, 0.0013, 0.6004], ["N", 0.6703, 0.1688, 0.5998], ["N", 0.8323, 0.5, 0.6], ["N", 0.9985, 0.8361, 0.6023], ["N", 0.0007, 0.3371, 0.6023], ["Ga", 0.1659, 0.6663, 0.5575], ["Ga", 0.333, 0.0013, 0.557], ["Ga", 0.1674, 0.1674, 0.5577], ["Ga", 0.3337, 0.5002, 0.5573], ["Ga", 0.5006, 0.8338, 0.5584], ["Ga", 0.5004, 0.3336, 0.5589], ["Ga", 0.667, 0.667, 0.5579], ["Ga", 0.8332, 0.0002, 0.5581], ["Ga", 0.668, 0.1676, 0.5576], ["Ga", 0.8332, 0.4999, 0.5578], ["Ga", 0.999, 0.8337, 0.5584], ["Ga", 0.0, 0.3339, 0.5586], ["N", 0.0, 0.5, 0.5437], ["N", 0.1667, 0.8333, 0.5437], ["N", 0.0, 0.0, 0.5437], ["N", 0.1667, 0.3333, 0.5437], ["N", 0.3333, 0.6667, 0.5437], ["N", 0.3333, 0.1667, 0.5437], ["N", 0.5, 0.5, 0.5437], ["N", 0.6667, 0.8333, 0.5437], ["N", 0.5, 0.0, 0.5437], ["N", 0.6667, 0.3333, 0.5437], ["N", 0.8333, 0.6667, 0.5437], ["N", 0.8333, 0.1667, 0.5437], ["Ga", 0.0, 0.5, 0.5008], ["Ga", 0.1667, 0.8333, 0.5008], ["Ga", 0.0, 0.0, 0.5008], ["Ga", 0.1667, 0.3333, 0.5008], ["Ga", 0.3333, 0.6667, 0.5008], ["Ga", 0.3333, 0.1667, 0.5008], ["Ga", 0.5, 0.5, 0.5008], ["Ga", 0.6667, 0.8333, 0.5008], ["Ga", 0.5, 0.0, 0.5008], ["Ga", 0.6667, 0.3333, 0.5008], ["Ga", 0.8333, 0.6667, 0.5008], ["Ga", 0.8333, 0.1667, 0.5008], ["N", 0.1667, 0.6667, 0.4868], ["N", 0.3333, 1.0, 0.4868], ["N", 0.1667, 0.1667, 0.4868], ["N", 0.3333, 0.5, 0.4868], ["N", 0.5, 0.8333, 0.4868], ["N", 0.5, 0.3333, 0.4868], ["N", 0.6667, 0.6667, 0.4868], ["N", 0.8333, 1.0, 0.4868], ["N", 0.6667, 0.1667, 0.4868], ["N", 0.8333, 0.5, 0.4868], ["N", 0.0, 0.8333, 0.4868], ["N", 1.0, 0.3333, 0.4868], ["Ga", 0.1667, 0.6667, 0.4439], ["Ga", 0.3333, 1.0, 0.4439], ["Ga", 0.1667, 0.1667, 0.4439], ["Ga", 0.3333, 0.5, 0.4439], ["Ga", 0.5, 0.8333, 0.4439], ["Ga", 0.5, 0.3333, 0.4439], ["Ga", 0.6667, 0.6667, 0.4439], ["Ga", 0.8333, 1.0, 0.4439], ["Ga", 0.6667, 0.1667, 0.4439], ["Ga", 0.8333, 0.5, 0.4439], ["Ga", 0.0, 0.8333, 0.4439], ["Ga", 1.0, 0.3333, 0.4439], ["N", 0.0, 0.5, 0.4299], ["N", 0.1667, 0.8333, 0.4299], ["N", 0.0, 0.0, 0.4299], ["N", 0.1667, 0.3333, 0.4299], ["N", 0.3333, 0.6667, 0.4299], ["N", 0.3333, 0.1667, 0.4299], ["N", 0.5, 0.5, 0.4299], ["N", 0.6667, 0.8333, 0.4299], ["N", 0.5, 0.0, 0.4299], ["N", 0.6667, 0.3333, 0.4299], ["N", 0.8333, 0.6667, 0.4299], ["N", 0.8333, 0.1667, 0.4299], ["Ga", 0.0, 0.5, 0.3871], ["Ga", 0.1667, 0.8333, 0.3871], ["Ga", 0.0, 0.0, 0.3871], ["Ga", 0.1667, 0.3333, 0.3871], ["Ga", 0.3333, 0.6667, 0.3871], ["Ga", 0.3333, 0.1667, 0.3871], ["Ga", 0.5, 0.5, 0.3871], ["Ga", 0.6667, 0.8333, 0.3871], ["Ga", 0.5, 0.0, 0.3871], ["Ga", 0.6667, 0.3333, 0.3871], ["Ga", 0.8333, 0.6667, 0.3871], ["Ga", 0.8333, 0.1667, 0.3871], ["N", 0.1667, 0.6667, 0.373], ["N", 0.3333, 1.0, 0.373], ["N", 0.1667, 0.1667, 0.373], ["N", 0.3333, 0.5, 0.373], ["N", 0.5, 0.8333, 0.373], ["N", 0.5, 0.3333, 0.373], ["N", 0.6667, 0.6667, 0.373], ["N", 0.8333, 1.0, 0.373], ["N", 0.6667, 0.1667, 0.373], ["N", 0.8333, 0.5, 0.373], ["N", 0.0, 0.8333, 0.373], ["N", 1.0, 0.3333, 0.373], ["H", 0.3333, 1.0, 0.3507], ["H", 0.1667, 0.1667, 0.3507], ["H", 0.3333, 0.5, 0.3507], ["H", 0.5, 0.8333, 0.3507], ["H", 0.6667, 0.6667, 0.3507], ["H", 0.6667, 0.1667, 0.3507], ["H", 0.8333, 0.5, 0.3507], ["H", 0.0, 0.8333, 0.3507], ["H", 1.0, 0.3333, 0.3507], ["Ga", 0.0055, 0.5015, 0.0006], ["Ga", 0.1666, 0.8332, 0.9994], ["Ga", 0.9983, 0.9948, 0.0034], ["Ga", 0.1649, 0.3252, 0.0003], ["Ga", 0.3341, 0.672, 0.0008], ["Ga", 0.3353, 0.1632, 0.9975], ["Ga", 0.4906, 0.4926, 0.9975], ["Ga", 0.6632, 0.8243, 0.998], ["Ga", 0.5015, 0.9961, 0.0005], ["Ga", 0.6694, 0.3337, 0.0012], ["Ga", 0.8342, 0.6637, 0.0014], ["Ga", 0.8329, 0.1636, 0.0022], ["N", 0.1662, 0.6684, 0.0147], ["N", 0.3354, 0.9966, 0.0135], ["N", 0.1687, 0.1623, 0.0145], ["N", 0.327, 0.4993, 0.0135], ["N", 0.5043, 0.8323, 0.0146], ["N", 0.5006, 0.3309, 0.0131], ["N", 0.663, 0.6589, 0.0126], ["N", 0.8279, 0.9939, 0.0144], ["N", 0.6666, 0.1654, 0.0144], ["N", 0.8367, 0.4984, 0.0145], ["N", 0.9996, 0.8294, 0.0153], ["N", 0.0009, 0.3318, 0.0138], ["Ga", 0.1668, 0.6675, 0.0571], ["Ga", 0.3335, 0.9998, 0.0563], ["Ga", 0.168, 0.1666, 0.057], ["Ga", 0.3326, 0.5002, 0.0564], ["Ga", 0.501, 0.8335, 0.0569], ["Ga", 0.4995, 0.333, 0.0561], ["Ga", 0.6655, 0.6654, 0.0561], ["Ga", 0.8315, 0.9983, 0.0571], ["Ga", 0.6661, 0.1664, 0.0572], ["Ga", 0.8339, 0.4999, 0.0572], ["Ga", 0.0004, 0.8324, 0.0575], ["Ga", 0.0009, 0.3338, 0.0569], ["N", 0.0, 0.5, 0.0709], ["N", 0.1667, 0.8333, 0.0709], ["N", 0.0, 0.0, 0.0709], ["N", 0.1667, 0.3333, 0.0709], ["N", 0.3333, 0.6667, 0.0709], ["N", 0.3333, 0.1667, 0.0709], ["N", 0.5, 0.5, 0.0709], ["N", 0.6667, 0.8333, 0.0709], ["N", 0.5, 0.0, 0.0709], ["N", 0.6667, 0.3333, 0.0709], ["N", 0.8333, 0.6667, 0.0709], ["N", 0.8333, 0.1667, 0.0709], ["Ga", 0.0, 0.5, 0.1138], ["Ga", 0.1667, 0.8333, 0.1138], ["Ga", 0.0, 0.0, 0.1138], ["Ga", 0.1667, 0.3333, 0.1138], ["Ga", 0.3333, 0.6667, 0.1138], ["Ga", 0.3333, 0.1667, 0.1138], ["Ga", 0.5, 0.5, 0.1138], ["Ga", 0.6667, 0.8333, 0.1138], ["Ga", 0.5, 0.0, 0.1138], ["Ga", 0.6667, 0.3333, 0.1138], ["Ga", 0.8333, 0.6667, 0.1138], ["Ga", 0.8333, 0.1667, 0.1138], ["N", 0.1667, 0.6667, 0.1278], ["N", 0.3333, 1.0, 0.1278], ["N", 0.1667, 0.1667, 0.1278], ["N", 0.3333, 0.5, 0.1278], ["N", 0.5, 0.8333, 0.1278], ["N", 0.5, 0.3333, 0.1278], ["N", 0.6667, 0.6667, 0.1278], ["N", 0.8333, 1.0, 0.1278], ["N", 0.6667, 0.1667, 0.1278], ["N", 0.8333, 0.5, 0.1278], ["N", 0.0, 0.8333, 0.1278], ["N", 1.0, 0.3333, 0.1278], ["Ga", 0.1667, 0.6667, 0.1707], ["Ga", 0.3333, 1.0, 0.1707], ["Ga", 0.1667, 0.1667, 0.1707], ["Ga", 0.3333, 0.5, 0.1707], ["Ga", 0.5, 0.8333, 0.1707], ["Ga", 0.5, 0.3333, 0.1707], ["Ga", 0.6667, 0.6667, 0.1707], ["Ga", 0.8333, 1.0, 0.1707], ["Ga", 0.6667, 0.1667, 0.1707], ["Ga", 0.8333, 0.5, 0.1707], ["Ga", 0.0, 0.8333, 0.1707], ["Ga", 1.0, 0.3333, 0.1707], ["N", 0.0, 0.5, 0.1847], ["N", 0.1667, 0.8333, 0.1847], ["N", 0.0, 0.0, 0.1847], ["N", 0.1667, 0.3333, 0.1847], ["N", 0.3333, 0.6667, 0.1847], ["N", 0.3333, 0.1667, 0.1847], ["N", 0.5, 0.5, 0.1847], ["N", 0.6667, 0.8333, 0.1847], ["N", 0.5, 0.0, 0.1847], ["N", 0.6667, 0.3333, 0.1847], ["N", 0.8333, 0.6667, 0.1847], ["N", 0.8333, 0.1667, 0.1847], ["Ga", 0.0, 0.5, 0.2276], ["Ga", 0.1667, 0.8333, 0.2276], ["Ga", 0.0, 0.0, 0.2276], ["Ga", 0.1667, 0.3333, 0.2276], ["Ga", 0.3333, 0.6667, 0.2276], ["Ga", 0.3333, 0.1667, 0.2276], ["Ga", 0.5, 0.5, 0.2276], ["Ga", 0.6667, 0.8333, 0.2276], ["Ga", 0.5, 0.0, 0.2276], ["Ga", 0.6667, 0.3333, 0.2276], ["Ga", 0.8333, 0.6667, 0.2276], ["Ga", 0.8333, 0.1667, 0.2276], ["N", 0.1667, 0.6667, 0.2416], ["N", 0.3333, 1.0, 0.2416], ["N", 0.1667, 0.1667, 0.2416], ["N", 0.3333, 0.5, 0.2416], ["N", 0.5, 0.8333, 0.2416], ["N", 0.5, 0.3333, 0.2416], ["N", 0.6667, 0.6667, 0.2416], ["N", 0.8333, 1.0, 0.2416], ["N", 0.6667, 0.1667, 0.2416], ["N", 0.8333, 0.5, 0.2416], ["N", 0.0, 0.8333, 0.2416], ["N", 1.0, 0.3333, 0.2416], ["H", 0.3333, 1.0, 0.2639], ["H", 0.1667, 0.1667, 0.2639], ["H", 0.3333, 0.5, 0.2639], ["H", 0.5, 0.8333, 0.2639], ["H", 0.6667, 0.6667, 0.2639], ["H", 0.6667, 0.1667, 0.2639], ["H", 0.8333, 0.5, 0.2639], ["H", 0.0, 0.8333, 0.2639], ["H", 1.0, 0.3333, 0.2639], ["O", 0.6521, 0.4788, 0.6968], ["Al", 0.3802, 0.7022, 0.83], ["Al", 0.2957, 0.2926, 0.7696], ["O", 0.9746, 0.355, 0.8075], ["O", 0.5493, 0.6088, 0.9038], ["O", 0.7289, 0.3537, 0.7643], ["O", 0.7781, 0.9942, 0.7074], ["O", 0.2328, 0.5028, 0.9273], ["O", 0.2837, 0.6308, 0.6526], ["O", 0.3589, 0.8173, 0.8553], ["O", 0.5911, 0.9775, 0.7489], ["O", 0.5378, 0.2928, 0.9054], ["O", 0.6612, 0.9098, 0.9111], ["O", 0.822, 0.1445, 0.8604], ["O", 0.15, 0.6955, 0.9067], ["O", 0.0099, 0.6824, 0.8505], ["Al", 0.4982, 0.4139, 0.7193], ["O", 0.8514, 0.8072, 0.9144], ["O", 0.9372, 0.089, 0.9067], ["Al", 0.1833, 0.8571, 0.7227], ["Ga", 0.9693, 0.1217, 0.9458], ["O", 0.2959, 0.1416, 0.6571], ["O", 0.8595, 0.7547, 0.8093], ["Al", 0.9549, 0.2807, 0.8427], ["O", 0.8349, 0.1606, 0.9606], ["Al", 0.4103, 0.9742, 0.8284], ["Al", 0.7781, 0.304, 0.7334], ["O", 0.3527, 0.3608, 0.6967], ["O", 0.3213, 0.3729, 0.9014], ["O", 0.353, 0.9813, 0.7072], ["O", 0.8106, 0.1455, 0.656], ["Al", 0.5233, 0.5106, 0.8166], ["O", 0.2235, 0.9014, 0.821], ["Al", 0.2076, 0.2232, 0.6757], ["O", 0.1421, 0.6963, 0.7047], ["O", 0.2187, 0.6264, 0.8095], ["Al", 0.8638, 0.9006, 0.7897], ["Al", 0.8098, 0.4817, 0.6762], ["O", 0.4981, 0.6535, 0.814], ["O", 0.7242, 0.3394, 0.9612], ["Al", 0.6583, 0.148, 0.6702], ["O", 0.2105, 0.3573, 0.6535], ["O", 0.1081, 0.9668, 0.9171], ["O", 0.1638, 0.326, 0.763], ["Al", 0.317, 0.8209, 0.8908], ["O", 0.2206, 0.1137, 0.7585], ["Al", 0.1662, 0.6807, 0.6666], ["O", 0.6823, 0.8297, 0.7685], ["Al", 0.9788, 0.9579, 0.894], ["O", 0.4987, 0.5444, 0.6542], ["Ga", 0.0386, 0.5476, 0.8246], ["O", 0.1445, 0.8507, 0.9593], ["Al", 0.0704, 0.5192, 0.7167], ["O", 0.7995, 0.6191, 0.6545], ["O", 0.4025, 0.7458, 0.91], ["O", 0.5605, 0.9572, 0.6844], ["O", 0.0229, 0.5312, 0.9594], ["Al", 0.1885, 0.6257, 0.9388], ["O", 0.07, 0.9862, 0.8039], ["Al", 0.3363, 0.5177, 0.6743], ["O", 0.1341, 0.2681, 0.96], ["O", 0.3531, 0.3636, 0.8055], ["Al", 0.3646, 0.5692, 0.8972], ["O", 0.477, 0.4328, 0.8526], ["Al", 0.5197, 0.8299, 0.7754], ["Al", 0.979, 0.8326, 0.9436], ["O", 0.5009, 0.0977, 0.8553], ["O", 0.9932, 0.6243, 0.7935], ["O", 0.4304, 0.4518, 0.9606], ["Al", 0.0169, 0.0686, 0.8302], ["Ga", 0.9892, 0.579, 0.883], ["O", 0.3575, 0.7061, 0.7572], ["Al", 0.6771, 0.7625, 0.9209], ["O", 0.2041, 0.8391, 0.7604], ["O", 0.3138, 0.5539, 0.8596], ["O", 0.2122, 0.4984, 0.7064], ["O", 0.9973, 0.5491, 0.6554], ["Al", 0.02, 0.3403, 0.7708], ["O", 0.0825, 0.9222, 0.7107], ["Al", 0.034, 0.8302, 0.8288], ["Ga", 0.2879, 0.3847, 0.8436], ["Al", 0.6641, 0.6274, 0.6738], ["O", 0.8123, 0.6569, 0.7533], ["O", 0.1029, 0.2438, 0.844], ["O", 0.7056, 0.742, 0.7036], ["Ga", 0.0725, 0.0531, 0.7324], ["O", 0.9204, 0.9967, 0.7557], ["Ga", 0.2409, 0.9996, 0.7858], ["Al", 0.5222, 0.0117, 0.7174], ["O", 0.6935, 0.8199, 0.6545], ["Al", 0.8231, 0.6011, 0.7877], ["O", 0.4677, 0.8736, 0.8074], ["O", 0.3355, 0.143, 0.9586], ["Al", 0.689, 0.1736, 0.9467], ["O", 0.4922, 0.5541, 0.7402], ["O", 0.334, 0.7355, 0.9628], ["O", 0.2154, 0.849, 0.6529], ["Al", 0.5062, 0.8456, 0.9408], ["O", 0.4541, 0.6862, 0.6965], ["O", 0.4589, 0.32, 0.7528], ["Al", 0.2619, 0.0018, 0.9357], ["O", 0.0077, 0.9471, 0.8576], ["O", 0.679, 0.1543, 0.9091], ["O", 0.87, 0.2206, 0.7483], ["Al", 0.7831, 0.0293, 0.7453], ["Al", 0.3658, 0.6013, 0.729], ["O", 0.8518, 0.5124, 0.9088], ["O", 0.6446, 0.19, 0.7087], ["Al", 0.7675, 0.0712, 0.8932], ["Al", 0.5257, 0.145, 0.8906], ["O", 0.0733, 0.5112, 0.7546], ["Ga", 0.9101, 0.0786, 0.6792], ["O", 0.8599, 0.66, 0.9607], ["O", 0.8641, 0.0272, 0.8126], ["O", 0.4953, 0.0803, 0.6494], ["Al", 0.8565, 0.5062, 0.9455], ["O", 0.4359, 0.1152, 0.7962], ["O", 0.073, 0.1705, 0.7031], ["O", 0.0272, 0.068, 0.6528], ["O", 0.6164, 0.7828, 0.958], ["O", 0.5475, 0.0096, 0.96], ["Al", 0.1781, 0.6736, 0.7749], ["Al", 0.6245, 0.8391, 0.6886], ["Ga", 0.5056, 0.4221, 0.8918], ["Ga", 0.6833, 0.6945, 0.742], ["O", 0.9571, 0.964, 0.9637], ["O", 0.373, 0.9847, 0.9095], ["O", 0.8895, 0.4353, 0.7072], ["O", 0.7163, 0.3262, 0.6549], ["Al", 0.2847, 0.3806, 0.9387], ["Al", 0.3352, 0.0131, 0.6691], ["O", 0.6492, 0.4747, 0.8021], ["Ga", 0.5636, 0.2922, 0.782], ["O", 0.0017, 0.4455, 0.86]]}, "definitions": "The barrier for holes is the channel's valence edge less the insulator's, and that for electrons is the insulator's conduction edge less the channel's. By our own rule, the glass's valence edge passes over one filled level for every 20 anions, which in oxides usually puts it 0.2 to 0.7 eV under the highest, and with nitrogen can put it further. Its conduction edge passes over up to as many empty levels that are spread over fewer than ten atoms.", "run_times": ["r²SCAN and HSE06 on the channel's crystal (4 atoms): 11 s on 16 vCPUs (Intel Xeon).", "melt, quench and vibrations of the glass with PET-MAD, 6 runs (125 atoms): 2,874 to 4,564 s each on 4 vCPUs (AMD EPYC).", "r²SCAN relaxation of the glass in the DFT code, 6 runs (125 atoms): 117 to 201 s each on 16 vCPUs (AMD EPYC).", "levels of the glass in the DFT code, once with HSE06 and twice with dielectric-dependent PBE0, 6 runs (125 atoms): 174 to 413 s each on 16 vCPUs (AMD EPYC, Intel Xeon).", "melt and quench of the insulator on the channel with PET-MAD, 10 runs (302 atoms): 736 to 3,460 s each on 16 vCPUs (AMD EPYC, Intel Xeon).", "r²SCAN relaxation of the stack in the DFT code, 10 runs (392 atoms): 294 to 611 s each on 16 vCPUs (AMD EPYC, Intel Xeon)."]}